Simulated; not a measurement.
{"formula": "SrRuO3", "space_group": "C2/m", "property": "electric field gradients and quadrupole couplings", "method": {"name": "r²SCAN", "program": "dft", "known_error": "In our tests on 74 crystals, 83 quadrupole couplings of various elements lay typically 10% from the measured ones, and within 25% four times in five, though small ones can be far off."}, "notes": ["The gradients are for atoms at rest. Vzz is the tensor's principal value of largest size. A coupling is the size of eQVzz/h, for the isotope's tabulated quadrupole moment Q (Stone, IAEA, INDC(NDS)-0833, 2021). A site's number counts its element's sites in the structure's order."], "caution": "The crystal's structure or ground state is in some doubt; see the notes after the results.", "values": {"sites": {"Sr": {"Vzz_1e21_V_per_m2": 6.43, "asymmetry": 0.69, "isotope": "87Sr", "quadrupole_coupling_size_MHz": 47.4, "highest_NQR_line_MHz": 7.59}, "Ru": {"Vzz_1e21_V_per_m2": 8.57, "asymmetry": 0.37, "isotope": "101Ru", "quadrupole_coupling_size_MHz": 95.3, "highest_NQR_line_MHz": 27.9}, "O1": {"Vzz_1e21_V_per_m2": -4.39, "asymmetry": 0.27, "Vzz_axis": "at 69° to its shortest bond (to Ru)", "isotope": "17O", "quadrupole_coupling_size_MHz": 2.72, "highest_NQR_line_MHz": 0.804}, "O2": {"Vzz_1e21_V_per_m2": -8.22, "asymmetry": 0.69, "Vzz_axis": "at 88° to its shortest bond (to Ru)", "isotope": "17O", "quadrupole_coupling_size_MHz": 5.09, "highest_NQR_line_MHz": 1.42}, "O3": {"Vzz_1e21_V_per_m2": 6.71, "asymmetry": 0.19, "Vzz_axis": "towards a neighbouring Ru", "isotope": "17O", "quadrupole_coupling_size_MHz": 4.15, "highest_NQR_line_MHz": 1.24}}}, "structure": {"cell": {"a": 12.265, "b": 3.174, "c": 6.7, "beta": 100.74}, "sites": [["Sr", "4i", 0.0993, 0, 0.3726], ["Ru", "4i", 0.2993, 0, 0.143], ["O", "4i", 0.1404, 0, 0.0014], ["O", "4i", 0.2496, 0, 0.6985], ["O", "4i", 0.433, 0, 0.334]], "relaxed_in": "r²SCAN", "starting_structure": "a calculated one from the Alexandria database"}, "ground_state": {"method": "r²SCAN", "program": "dft", "energy_above_hull_meV_per_atom": 131, "magnetic_order": "none"}, "notes_on_the_results": {"notes": ["By Löwdin's projections, O1's p orbital along the axis of Vzz holds 1.68 electrons, and the two across it 1.56 each on average; O2's p orbital along the axis of Vzz holds 1.77 electrons, and the two across it 1.58 each on average; O3's p orbital along the axis of Vzz holds 1.50 electrons, and the two across it 1.69 each on average. These counts move charge from anions to cations, so they compare only between sites with like neighbours, and to about 0.03 electron. In our tests an imbalance of under 0.2 electron followed the gradient poorly.", "The remaining notes are on the crystal's structure and ground state.", "The crystal lies 131 meV per atom above another structure of this formula, one from the Materials Project in space group Pnma.", "At its size, the gap in r²SCAN is typically 20 to 40% too narrow, by our tests, and can be under half the real one."]}, "run_times": {"this_property": ["r²SCAN single point with electric field gradients (10 atoms, 360 k-points): 15 s on 4 vCPUs (AMD EPYC).", "r²SCAN single point (10 atoms, 360 k-points): 21 s on 4 vCPUs (AMD EPYC).", "Together these used 2.4 vCPU-minutes."]}}